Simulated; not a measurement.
{"formula": "CaTiN2", "space_group": "R-3m", "property": "spin–orbit splittings at the band edges", "method": {"name": "r²SCAN with spin–orbit coupling", "program": "dft", "known_error": "In our tests on 11 semiconductors with no atom heavier than tellurium, r²SCAN's split-off energies were typically 5% under the measured ones (in Carrier and Wei, arXiv:cond-mat/0403409), while its gaps are usually too narrow, and its spin splittings have had only one test against measurement (Sakano et al., arXiv:1205.3005)."}, "notes": ["The bands, and so the gap, were made self-consistent with spin–orbit coupling, with no atom moved.", "The crystal has an inversion, which with time reversal keeps every level twofold, so no band's spins are split.", "Coordinates of k are in the reciprocal axes of the conventional cell."], "caution": "The crystal's structure or ground state is in some doubt; see the notes after the results.", "structure": {"cell": {"a": 3.124, "c": 16.346}, "sites": [["Ca", "3a", 0, 0, 0], ["Ti", "3b", 0, 0, 0.5], ["N", "6c", 0, 0, 0.235]], "relaxed_in": "r²SCAN", "starting_structure": "a calculated one from the Alexandria database"}, "values": {"r²SCAN_gap_without_the_coupling_eV": 0.26, "r²SCAN_gap_with_the_coupling_eV": 0.25, "valence_top_at": "Γ", "conduction_bottom_at": "zone-boundary point k = (0, 0.5, 1)", "valence_spin_splitting_meV": 0, "valence_spin_splitting_coefficient_α_eV_Å": 0, "conduction_spin_splitting_meV": 0, "conduction_spin_splitting_coefficient_α_eV_Å": 0}, "ground_state": {"method": "r²SCAN", "program": "dft", "energy_above_hull_meV_per_atom": 35, "magnetic_order": "none"}, "notes_on_the_results": {"notes": ["Without the coupling, the valence edge at Γ has three levels within 276 meV. With it, the second pair of levels there lies 20 meV lower than the first, and the third 287 meV lower. The closest fit to one threefold level has a split-off energy of 31 meV. That doesn't count as a value, since unrelated levels can fit so small an energy by chance.", "Without the coupling, the conduction edge isn't a threefold level that lies clear of the other bands, so it gets no split-off energy.", "The remaining notes are on the crystal's structure and ground state.", "The crystal lies 35 meV per atom above another structure of this formula, a measured one (COD 4002732) in space group Pmmn.", "In r²SCAN, a gap as narrow as this crystal's is often half the real one, or less."]}, "run_times": {"this_property": ["r²SCAN+SOC single point with band energies (4 atoms, 432 k-points, with a search for the band edges over many further k-points): 11 s on 4 vCPUs (Intel Xeon)."]}}